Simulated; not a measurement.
{"formula": "Y3Pd2Au", "space_group": "Cmmm", "property": "Bader charges", "method": {"name": "r²SCAN, with Bader's analysis of the density", "program": "our DFT code", "known_error": "In our tests on over 100 crystals, our DFT code's and VASP's mean charges of an element differed by 0.01 e in the median, and by about 0.3 e at most, in perchlorates, where our DFT code's match a calculation with all the electrons."}, "notes": ["A Bader charge is not an oxidation state: in a salt it's usually smaller, and in an alloy it also counts how the atoms share the space.", "Our own script averages the atoms' charges, and gives any maximum of the density on a bond between two like atoms of a non-metal or metalloid to those atoms.", "Electrons between the atoms, as in an electride, count as an atom's unless the density has a maximum there.", "The values leave out spin–orbit coupling."], "caution": "The crystal's structure or ground state is in some doubt; see the notes after the results.", "structure": {"cell": {"a": 5.004, "b": 14.969, "c": 3.521}, "sites": [["Y", "2a", 0, 0, 0], ["Y", "4i", 0, 0.3307, 0], ["Pd", "4j", 0, 0.1667, 0.5], ["Au", "2c", 0.5, 0, 0.5]], "relaxed_in": "r²SCAN", "starting_structure": "a calculated one from the Alexandria database"}, "values": {"mean_charges_e": {"Y": 1.68, "Pd": -1.65, "Au": -1.75}, "mean_basin_volumes_Å3": {"Y": 15.6, "Pd": 27.7, "Au": 29.8}}, "ground_state": {"method": "r²SCAN", "program": "our DFT code", "energy_above_hull_meV_per_atom": 43, "magnetic_order": "none"}, "notes_on_the_results": {"notes": ["The remaining notes are on the crystal's structure and ground state.", "Another structure of this formula, one built by analogy with a form of Dy₃NiPd₂, in space group P2_1/m, lies 43 meV per atom below the crystal."]}, "run_times": {"this_property": ["Our DFT code, r²SCAN single point with Bader charges (6 atoms, 640 k-points): 45 s on 4 vCPUs (Intel Xeon)."]}}